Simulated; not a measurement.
{"formula": "Ba2AgInO4", "space_group": "P4/mmm", "property": "spin–orbit splittings at the band edges", "method": {"name": "r²SCAN with spin–orbit coupling", "program": "dft", "known_error": "In our tests on 11 semiconductors with no atom heavier than tellurium, r²SCAN's split-off energies were typically 5% under the measured ones (in Carrier and Wei, arXiv:cond-mat/0403409), while its gaps are usually too narrow, and its spin splittings have had only one test against measurement (Sakano et al., arXiv:1205.3005)."}, "notes": ["The bands, and so the gap, were made self-consistent with spin–orbit coupling, with no atom moved.", "The crystal has an inversion, which with time reversal keeps every level twofold, so no band's spins are split.", "The remaining notes are on the crystal's structure and ground state.", "r²SCAN puts Cu's and Ag's filled d levels too high, so such a compound's gap is typically 0.8 to 1.5 eV too narrow, and can close."], "structure": {"cell": {"a": 4.161, "c": 8.592}, "sites": [["Ag", "1a", 0, 0, 0], ["Ba", "2h", 0.5, 0.5, 0.2795], ["In", "1b", 0, 0, 0.5], ["O", "2e", 0, 0.5, 0.5], ["O", "2g", 0, 0, 0.2347]], "relaxed_in": "r²SCAN", "starting_structure": "a calculated one, made by putting other elements into a structure from the Materials Project or the Crystallography Open Database and relaxing it with the learned potential PET-OMat"}, "values": {"r²SCAN_gap_without_the_coupling_eV": 1.69, "r²SCAN_gap_with_the_coupling_eV": 1.69, "valence_top_at": "M", "conduction_bottom_at": "Γ", "valence_spin_splitting_meV": 0, "valence_spin_splitting_coefficient_α_eV_Å": 0, "conduction_spin_splitting_meV": 0, "conduction_spin_splitting_coefficient_α_eV_Å": 0}, "ground_state": {"method": "r²SCAN", "program": "dft", "energy_above_hull_meV_per_atom": 14, "magnetic_order": "none"}, "notes_on_the_results": {"notes": ["Without the coupling, neither edge is a threefold level that lies clear of the other bands, so no split-off energy is given."]}, "run_times": {"this_property": ["r²SCAN+SOC single point with band energies (8 atoms, 64 k-points, with a search for the band edges over many further k-points): 7 s on 16 vCPUs (AMD EPYC)."]}}